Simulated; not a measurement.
{"formula": "Np2Rh3Ir3", "space_group": "Pmmm", "property": "orbital make-up of the electronic states", "method": {"name": "r²SCAN, with Löwdin's projections of the states", "program": "our DFT code", "known_error": "In our tests on 61 crystals, our DFT code and VASP agreed within 0.05 eV on a centre and 1 point on a share nine times in ten, but another choice of orbitals often changes a share by 10 to 60% of itself, and typically moves a centre by 0.1 eV, or by 0.3 for an early metal's d and 0.7 for a metal's p."}, "notes": ["Our DFT code projects the states on free atoms' orbitals, made orthogonal by Löwdin's method, and our own script averages over energy, so counts and shares are approximate.", "A shell's centre is the mean energy of the middle 80% of its filled states, over all its element's atoms, and its marks are the means around their 10% and 90% points. Its count includes its share of the bonds, so a formally empty shell has one too.", "Energies are from the Fermi level, and states are counted down to −12 eV, or −17 for Np 6d. A shell may have gaps between its marks, so its centre is a mean and needn't be a level. Weight in a distant band can pull a mark far out, and the centre too.", "In reality the 5f states of Np are much changed by spin–orbit coupling and by correlation, which are left out, so their figures are only a rough guide.", "Densities of states are of both spins, and are converged to about 5%, except beside narrow peaks and in dips. Those at the Fermi level are averaged over about 0.1 eV, so beside a steep edge they take in its tail.", "The rest of the states lies in shells that aren't named, such as most elements' outer s, or in no orbital, as between the atoms. Most metals' empty p shells aren't projected on, so their neighbours' counts and shares take in part of that weight.", "The d shell of Np is wide enough to take in part of the neighbours' states, so its weight in the filled states and at the Fermi level can be too high.", "These states are calculated without spin–orbit coupling, which would split Ir 5d.", "The remaining notes are on the crystal's structure and ground state.", "A partly filled 5f shell has several states in r²SCAN, and a calculation can end in one that is up to 0.1 eV per atom above the lowest, with another gap and another ranking of the magnetic orders. In our tests, r²SCAN's volumes for metals with moments on uranium, plutonium or americium ran from 6% too small to 15% too large.", "The ground state's moments on neptunium are the spins alone, without the orbital moments that spin–orbit coupling brings. The real moments on neptunium, and their order, may be quite different, and in many such metals they vanish.", "DFT can miss strong correlation in the 5f bands of neptunium, so the real states at the Fermi level may be quite different.", "r²SCAN can give a metal moments that are too large, or that the real one lacks, and can choose the wrong order."], "caution": "The crystal's structure or ground state is in some doubt; see the notes after the results.", "values": {"filled_shells": {"Np 6d": {"electrons_per_atom": 2.9, "centre_eV": -3.55, "lower_mark_eV": -5.6, "upper_mark_eV": -1.0}, "Np 5f": {"electrons_per_atom": 3.9, "centre_eV": -1.11, "lower_mark_eV": -3.3, "upper_mark_eV": -0.2}, "Rh 4d": {"electrons_per_atom": 8.1, "centre_eV": -2.76, "lower_mark_eV": -4.8, "upper_mark_eV": -1.0}, "Ir 5d": {"electrons_per_atom": 7.8, "centre_eV": -3.0, "lower_mark_eV": -5.0, "upper_mark_eV": -1.0}}, "states_at_the_fermi_level_per_eV_per_atom": 0.92, "mean_states_per_eV_per_atom_in_ranges_from_the_fermi_level": {"−1.5 to 0 eV": 1.22, "−0.3 to 0 eV": 1.04, "0 to 0.3 eV": 0.87, "0 to 1.5 eV": 1.03}, "shares_at_the_fermi_level_percent": {"Np 5f": 31, "Ir 5d": 25, "Rh 4d": 25, "Np 6d": 9, "the rest": 10}, "states_at_the_fermi_level_per_eV_per_atom_of_its_element": {"Np 6d": 0.32, "Np 5f": 1.15, "Rh 4d": 0.61, "Ir 5d": 0.61}}, "structure": {"cell": {"a": 4.041, "b": 4.027, "c": 8.052}, "sites": [["Np", "2q", 0, 0, 0.2485], ["Rh", "1e", 0, 0.5, 0], ["Rh", "2t", 0.5, 0.5, 0.2509], ["Ir", "1b", 0.5, 0, 0], ["Ir", "1d", 0.5, 0, 0.5], ["Ir", "1g", 0, 0.5, 0.5]], "relaxed_in": "r²SCAN", "starting_structure": "a calculated one from the Alexandria database"}, "ground_state": {"method": "r²SCAN", "program": "our DFT code", "energy_above_hull_meV_per_atom": 10, "magnetic_order": "antiferromagnetic"}, "notes_on_the_results": {"notes": ["Within 1.5 eV of the Fermi level the density of states, per eV and atom and averaged over about 0.1 eV, is highest (2.00) at +1.05 eV. It stays above half of that from +0.88 to +1.28 eV. Within 1.5 eV of the Fermi level it is lowest (0.69) at +0.75 eV.", "The remaining notes are on the crystal's structure and ground state.", "Spin–orbit coupling takes the ground state's density of states at the Fermi level from 0.92 to 1.40 per eV per atom. So large a change may come from a sharp peak, and is then unreliable."]}, "run_times": {"this_property": ["Our DFT code, r²SCAN single point with density of states (8 atoms, 405 k-points, 2,048-point k-mesh for the density of states, spin-polarised): 3.2 min on 16 vCPUs (Intel Xeon)."]}}